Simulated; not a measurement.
{"formula": "Ti", "space_group": "P6_3/mmc", "property": "the elastic constants, and the bulk, shear and Young's moduli", "method": {"name": "small strains, starting from the crystal as relaxed in vdW-DF3-opt2", "program": "VASP 6.6.1", "run_in": "vdW-DF3-opt2", "as_run": ["VASP strained the relaxed crystal, in vdW-DF3-opt2."], "in_general": "The cell is strained slightly along each independent direction, its atoms are relaxed, and the elastic constants are read from the stresses, in the ground state's own method and magnetic order. The moduli are Hill's means for a dense polycrystal at 0 K. They say how a perfect crystal gives at first, and nothing of when it yields or breaks. Our DFT code, VASP or ABINIT gives the forces and stresses, and our own scripts fit the constants to them. Outside our DFT code they also relax the atoms, and they correct VASP's stress for its cutoff."}, "notes": ["VASP strained the relaxed crystal, in vdW-DF3-opt2."], "values": {"bulk_modulus_in_GPa": 118, "shear_modulus_in_GPa": 46, "Young's_modulus_in_GPa": 123}, "structure": {"cell": {"a": 2.909, "c": 4.605}, "sites": [["Ti", "2c", "1/3", "2/3", 0.25]], "relaxed_in": "vdW-DF3-opt2", "starting_structure": "a measured one from the Crystallography Open Database"}, "notes_on_the_results": {"notes": ["Elastic constants in GPa (atoms relaxed under strains of about 2%, x along a and y in the plane of a and b): C₁₁ = 182, C₁₂ = 85.6, C₁₃ = 82.3, C₃₃ = 194, C₄₄ = 41.1.", "A polycrystal, by Hill's mean: bulk modulus 118 GPa, shear modulus 46.4 GPa, Young's modulus 123 GPa, Poisson's ratio 0.33."]}, "run_times": {"this_calculation": ["The learned potential PET-OMat, finite-difference Hessian to precondition DFT's relaxation, 4 runs (2 atoms): 1 to 8 s each on 4 vCPUs (Intel Xeon), summing to 18 s.", "VASP, vdW-DF3-opt2 relaxation in a fixed cell for the elastic constants, 4 runs (2 atoms, 14,112 k-points): from 81 s (1 step) to 13 min (4 steps) on 16 vCPUs (Intel Xeon), summing to 28 min.", "Together these used 7.5 vCPU-hours."]}}